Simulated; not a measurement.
{"formula": "Ba3FeRhO6", "space_group": "R-3c", "property": "band gap and magnetic moments under pressure", "method": {"name": "r²SCAN+U (U = 2.5 eV on Fe), from cells of slightly less and more volume with the shape and atoms relaxed, at 0 K", "program": "dft", "known_error": "In our tests of r²SCAN on nine mostly stiff crystals without moments, the gap's dE/d ln V was on average 1.0 eV from the measured one and its dE/dP 7 meV per GPa, though a soft crystal's error per GPa can be many times that, and those tests say nothing of a magnet's slopes."}, "notes": ["The remaining notes are on the crystal's structure and ground state.", "In our tests on oxides, the gap in r²SCAN with a U missed measured ones by 0.5 eV on average, and was about as often too wide as too narrow.", "r²SCAN+U can choose the wrong magnetic order, or give one to a crystal that really has none."], "structure": {"cell": {"a": 10.123, "c": 11.187}, "sites": [["Ba", "18e", 0.3691, 0, 0.25], ["Fe", "6a", 0, 0, 0.25], ["Rh", "6b", 0, 0, 0], ["O", "36f", 0.0187, 0.1611, 0.3774]], "relaxed_in": "r²SCAN+U (U = 2.5 eV on Fe)", "starting_structure": "a guess, made by putting other elements into another crystal's structure, and relaxing or resizing it with learned potentials"}, "values": {"gap_slope_with_pressure_meV_per_GPa": 13.3, "gap_slope_with_log_volume_eV": -1.55, "least_direct_gap_slope_with_log_volume_eV": -1.55, "log_moment_slope_with_log_volume": 0.03, "hydrostatic_bulk_modulus_GPa": 117}, "ground_state": {"method": "r²SCAN+U", "program": "dft", "energy_above_hull_meV_per_atom": 0, "band_gap_eV": 1.8, "magnetic_order": "antiferromagnetic"}, "notes_on_the_results": {"notes": ["With 2% less and more volume (steps of 0.02 in ln V), and the shape and atoms relaxed, in the same magnetic order, the pressure changes by +2.44 and −2.23 GPa, which is a bulk modulus of 117 GPa. Each 1% of volume changes a by 0.34% and c by 0.31%.", "The r²SCAN+U gap changes by +33 meV when squeezed and by −30 meV when stretched, so dE/d ln V is −1.55 eV and dE/dP is 13.3 meV per GPa.", "The gap stays direct, so the least direct gap has nearly the same slope.", "The integral of the spin density's size, which is 0.46 μB per atom, changes by −0.07% when squeezed and by +0.07% when stretched, so d ln m/d ln V is 0.03."]}, "run_times": {"this_property": ["r²SCAN+U relaxation in a fixed cell, 7 runs (44 atoms, 60 k-points, spin-polarised): from 58 s (1 step) to 2.8 min (4 steps) on 16 vCPUs (AMD EPYC), summing to 13 min.", "r²SCAN+U single point with band energies, 3 runs (44 atoms, 60 k-points, bands at 56 k-points, spin-polarised): 80 s to 2.2 min each on 16 vCPUs (AMD EPYC), summing to 5.3 min.", "Together these used 4.8 vCPU-hours."]}}